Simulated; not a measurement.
{"step": "cyclo[CCHCHCHCH]* → CHCHCHCHC*", "face": "C54-TiSi₂(111)", "about": "Part of a network of reactions for the thermal atomic layer deposition of TiSi2 on itself. The slab was cut from the crystal at rev-vdW-DF2's lattice (a = 4.805, b = 8.267, c = 8.541 Å), and is 6.9 Å thick, with its lowest 42% of atoms held and Si outermost. In rev-vdW-DF2 it had the lowest surface energy of 26 endings of 9 low-index faces that aren't polar, each in its smallest cell, at chemical potentials midway between those of the film's equilibria with its two neighbouring solids. In rev-vdW-DF2's tests of this slab with Cl, CO and an adatom, a finer k-mesh than the energies' moved an energy of adsorption by up to 0.01 eV (1.1%), a wider cell (where the site was the same) by 0.006 eV (0.5%), and more held layers by 0.04 eV (3.5%), where the percentages are of those energies' mean size. The film is taken to be this form of the crystal, though it may grow in another, or be amorphous.", "method": "Plane-wave PAW DFT in our DFT code. rev-vdW-DF2 made the structures and vibrations, from starts that learned potentials proposed, and r²SCAN+rVV10, optB88-vdW and RPBE are single points on those structures. optB88-vdW is close kin to rev-vdW-DF2, so their agreement shows little, and RPBE has no dispersion, so it binds large fragments too weakly. A star marks what is adsorbed. Each fragment is alone in its cell on a clean face, where a film that grows is crowded and rough. Energies are electronic, with no zero-point energy unless they say so. The slab is Ti24Si48, with its lowest 30 atoms held, in a cell of 1.36 nm² by 25 Å, with a dipole correction. Its k-mesh is 2×2 shifted for structures and 3×3 for energies, which are extrapolated from a Gaussian smearing of 0.2 eV. Each energy had a search for lower electronic states. rev-vdW-DF2's also tested for a magnet, and the other methods have spin only where it found one. Wavenumbers are with the slab held still, so by the reduced mass the stretch of a bond to one of its atoms is too low, by up to about half where that atom is much the lighter. Reactants and products are each at their lowest found, and apart, from runs that aren't among those timed here. Atoms count as bonded within 1.22 times the sum of their covalent radii plus 0.1 Å, and hollows of different stacking aren't told apart.", "search": "The learned potential PET-MAD began 18 scans and 40 guesses with the bonds half made, and refined the lowest, which it also tried at 24 other places. Another learned potential climbed from 32 copies of the lowest tops. DFT tried 4 of the lowest paths, and a lower one may exist. Moves between sites and conformers are taken to be faster than the step. One calculator jumped between all these structures, which is the likely cause of any warning on its trajectory's energy.", "known_errors": ["Against 15 barriers of small molecules on Ru, Rh, Ir and NiAl, derived from measurements (three are those of functionals that match molecular beams, one of them RPBE), the mean absolute error was 0.41 eV (46% of the mean size) in rev-vdW-DF2, 0.50 (55%) in r²SCAN+rVV10, 0.35 (39%) in optB88-vdW and 0.16 (18%) in RPBE. On average rev-vdW-DF2 put the 7 from the gas 0.56 eV (77%) too low, the 5 splittings on the surface 0.29 eV (31%) too low and the 3 recombinations 0.28 eV (22%) too high. In rev-vdW-DF2, 29 differences between them of over 0.2 eV (0.87 on average) were 58% off, and 86% had the right sign. So rev-vdW-DF2 missed our pass mark (0.2 eV and 25%, with differences under 50% off and 85% right in sign). RPBE met it. Trends between faces are barely tested. No measured case had a halogen, a precursor or a large ligand, or was on Mo or a silicide.", "A random 162 steps were searched again on PET-MAD alone, about three times as hard and from another seed. In rev-vdW-DF2 its top was over 0.1 eV lower (about 14% of a typical barrier) in 24, and that much higher in 11. Only 10 of the lower ones were converged saddles that lead to the products, and those were at most 0.5 eV lower.", "As a test of the program alone, VASP made r²SCAN+rVV10 single points on the same structures for 1099 steps of smaller fragments without spin. Its barriers differed from our DFT code's by a mean 0.004 eV (0.6% of their mean size), and by at most 0.03."], "outcome": "The top is a saddle that was converged on DFT's forces, with a negative curvature along its mode. DFT relaxations from its two sides gave the structures before and after it. Those could stop at 0.05 eV/Å, so either may be a shelf and no true minimum.", "top_above_the_reactants_eV": {"rev-vdW-DF2": 1.43, "r²SCAN+rVV10": 1.47, "optB88-vdW": 1.45, "RPBE": 1.41, "range": "0.06 eV, 4% of their mean size (0.04 eV without RPBE)"}, "reaction_energy_eV": {"rev-vdW-DF2": 0.01, "r²SCAN+rVV10": -0.05, "optB88-vdW": -0.12, "RPBE": -0.33, "range": "0.34 eV, 267% of their mean size (0.13 eV without RPBE)", "signs": "too near zero to tell"}, "rates": {"about": "By transition-state theory, at kT/h over the highest in free energy of the top and the two sides, with no tunnelling, diffusion or count of equivalent paths. Where two fragments meet, a constant is per site, and is to be multiplied by both coverages. The adsorbate's atoms vibrate harmonically on a rigid slab, with imaginary modes and those under 50 cm⁻¹ raised to that, which understates the entropy of what is loosely bound.", "°C": [200, 300, 400], "forward": {"rev-vdW-DF2_zero_point_change_to_the_top_eV": -0.14, "rev-vdW-DF2_prefactor_over_the_top_at_300_°C_per_s": "1.7e+13", "log10_rate_constant_per_s": {"rev-vdW-DF2": [-0.6, 1.9, 3.7], "r²SCAN+rVV10": [-1.0, 1.6, 3.4], "optB88-vdW": [-0.8, 1.7, 3.5], "RPBE": [-0.4, 2.1, 3.8], "range": [0.6, 0.5, 0.4], "range_without_RPBE": [0.4, 0.3, 0.3]}}, "backward": {"rev-vdW-DF2_zero_point_change_to_the_top_eV": -0.09, "rev-vdW-DF2_prefactor_over_the_top_at_300_°C_per_s": "3.8e+12", "log10_rate_constant_per_s": {"rev-vdW-DF2": [-1.7, 0.8, 2.6], "r²SCAN+rVV10": [-2.8, 0.0, 1.9], "optB88-vdW": [-3.3, -0.5, 1.5], "RPBE": [-5.1, -1.9, 0.3], "range": [3.4, 2.7, 2.3], "range_without_RPBE": [1.6, 1.3, 1.1]}}}, "in_rev-vdW-DF2": {"apart": {"cyclo[CCHCHCHCH]*": "C to 1 Si and 1 Ti; C to 1 Ti (×4)", "CHCHCHCHC*": "C to 2 Si and 1 Ti; C to 1 Si"}, "along_the_path": {"before": {"eV_against_the_top_on_the_structures_mesh": -1.08, "parting_C1–C8_Å": 1.42, "bonded": "C to 2 Si and 1 Ti; C to 1 Si; C to 1 Ti"}, "top": {"eV_against_the_top_on_the_structures_mesh": 0.0, "parting_C1–C8_Å": 2.25, "bonded": "C to 2 Si and 1 Ti; C to 1 Si; C to 1 Si and 1 Ti"}, "after": {"eV_against_the_top_on_the_structures_mesh": -0.42, "parting_C1–C8_Å": 2.82, "bonded": "C to 2 Si and 1 Ti; C to 1 Si and 1 Ti"}}, "at_the_top": {"bonds_to_the_slab_Å": {"C1–Si(s)": [1.88, 2.02], "C1–Ti(s)": [2.13], "C2–Si(s)": [2.27], "C8–Si(s)": [1.86], "C8–Ti(s)": [2.47]}, "own_bonds_Å": {"C1–C2": 1.42, "C2–H3": 1.09, "C2–C4": 1.44, "C4–H5": 1.09, "C4–C6": 1.35, "C6–H7": 1.09, "C6–C8": 1.48, "C8–H9": 1.1}, "bader_charge_e": -2.18, "bader_charges_e": {"C1": -1.33, "C2": -0.14, "H3": 0.06, "C4": -0.02, "H5": 0.04, "C6": -0.02, "H7": 0.04, "C8": -0.86, "H9": 0.06}, "work_function_eV": {"clean": 4.68, "with_it": 4.31}, "d_band_centre_of_the_bonded_atoms_when_clean_eV": 1.13, "largest_move_of_a_slab_atom_Å": 0.55, "wavenumbers_cm-1": "76i 109 154 206 248 287 393 485 509 592 690 725 773 803 911 987 1021 1099 1148 1176 1320 1351 1534 2949 3045 3049 3097", "structure_Å": "C1 0.00 0.00 0.73; C2 -0.85 0.76 1.58; H3 -0.53 1.72 2.00; C4 -1.94 0.05 2.20; H5 -2.69 0.58 2.80; C6 -1.91 -1.30 2.10; H7 -2.63 -1.91 2.65; C8 -0.88 -1.99 1.30; H9 -0.05 -2.41 1.90; Ti(s) 0.00 -1.34 -0.92; Si(s) -1.12 0.94 -0.67; Si(s) 1.69 0.56 0.11; Si(s) -1.48 -3.26 0.08"}}, "doubts": ["Some of these results are doubtful; see the notes after them."], "notes_on_the_results": {"doubts": ["cyclo[CCHCHCHCH]* moves an atom of the slab by 1.14 Å, so it doesn't simply lie on the face as that was cut.", "CHCHCHCHC* moves an atom of the slab by 1.07 Å, so it doesn't simply lie on the face as that was cut."]}, "run_times": ["a search for a fragment's poses with the learned potential PET-MAD (81 atoms): 680 s on 16 vCPUs (AMD EPYC).", "a search for a step's saddles with the learned potential PET-MAD (81 atoms): 576 s on 16 vCPUs (AMD EPYC).", "rev-vdW-DF2 search for a saddle and its ends in our DFT code, with the learned potential PET-MAD choosing the steps, 2 runs (81 atoms): 426 to 592 s each on 16 vCPUs (AMD EPYC).", "rev-vdW-DF2 relaxation of a slab in our DFT code (72 atoms): 25 s on 16 vCPUs (AMD EPYC).", "rev-vdW-DF2 single point on a slab in our DFT code, with a search for lower electronic states, 3 runs (72 to 81 atoms): 14 to 272 s each on 16 vCPUs (AMD EPYC).", "r²SCAN+rVV10 single point on a slab in our DFT code, with a search for lower electronic states, 2 runs (72 to 81 atoms): 85 to 105 s each on 16 vCPUs (AMD EPYC).", "optB88-vdW single point on a slab in our DFT code, with a search for lower electronic states, 2 runs (72 to 81 atoms): 27 to 34 s each on 16 vCPUs (AMD EPYC).", "RPBE single point on a slab in our DFT code, with a search for lower electronic states, 2 runs (72 to 81 atoms): 19 to 33 s each on 16 vCPUs (AMD EPYC).", "searches for saddles and their ends with a learned potential, and not DFT (81 atoms): 24 s on one shared H100.", "rev-vdW-DF2 force constants of an adsorbate by finite differences in our DFT code, 2 runs (81 atoms): 297 to 334 s each on 16 vCPUs (AMD EPYC)."]}